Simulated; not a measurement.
{"formula": "Rb2Te5", "space_group": "C2/m", "property": "phonon spectrum", "method": {"name": "harmonic phonons by finite displacements in r²SCAN+rVV10", "program": "The DFT code for the forces and phonopy 4.13 for the interpolation, with our own scripts for the force constants and sums", "known_error": "In our tests of r²SCAN on insulators without moments, the highest optical frequency at Γ, without any longitudinal shift, was typically 1.3% from the measured one (91 crystals) and the entropy at 298 K 1.2% (62), with nine in ten within about 6 and 4%, but one soft polar mode was 30% too low."}, "notes": ["The force constants are from frozen waves at 6 distinct wavevectors, on a superlattice that is at least 11 Å across.", "The LO–TO splitting is from Born charges and ε∞ found by perturbation theory with r²SCAN.", "The sums over the modes are given whether or not the crystal survives to each temperature, and leave out anharmonicity and thermal expansion.", "An instability between the calculated wavevectors could be missed, as could a weak one to a uniform strain.", "The Debye temperature is that of a Debye spectrum with the same mean frequency, and can lie far from the usual one, which rests on the sound waves.", "A negative frequency is an imaginary one.", "Wavevectors q are in the reciprocal axes of the conventional cell.", "The values leave out spin–orbit coupling."], "caution": "Some of these results are doubtful; see the notes after them.", "values": {"has_imaginary_modes": false, "highest_frequency_cm-1": 170, "optical_frequencies_at_gamma_cm-1": [47, 49, 51, 52, 54, 56, 60, 84, 85, 87, 94, 97, 98, 98, 110, 112, 150, 168], "frequencies_at_zone_boundary_cm-1": {"q = (1/2, 1/2, 0)": [24, 33, 34, 39, 40, 52, 56, 61, 63, 71, 75, 78, 83, 92, 93, 98, 101, 110, 121, 161, 162], "q = (1, 0, 0)": [26, 31, 34, 47, 50, 51, 54, 71, 71, 72, 76, 78, 82, 88, 91, 98, 99, 115, 119, 150, 170], "q = (1, 0, 1/2)": [28, 39, 39, 53, 53, 54, 63, 65, 69, 73, 73, 76, 80, 83, 89, 93, 106, 107, 123, 152, 166], "q = (1/2, 1/2, 1/2)": [32, 34, 39, 47, 50, 52, 55, 58, 67, 72, 74, 78, 87, 92, 93, 99, 99, 104, 112, 158, 162], "q = (0, 0, 1/2)": [34, 34, 37, 40, 47, 47, 48, 52, 52, 69, 80, 80, 91, 95, 95, 99, 103, 107, 118, 147, 167]}, "dispersion_cm-1": {"(ζ, 0, 0)": {"ζ = 0": [0, 0, 0, 47, 49, 51, 52, 55, 59, 60, 84, 87, 87, 95, 97, 98, 98, 110, 112, 150, 168], "ζ = 1/4*": [-7, 10, 18, 44, 51, 51, 54, 57, 57, 64, 84, 87, 88, 94, 95, 96, 101, 108, 113, 153, 166], "ζ = 1/2*": [10, 18, 34, 36, 49, 54, 56, 60, 62, 67, 83, 86, 87, 91, 94, 94, 105, 107, 115, 160, 161], "ζ = 3/4*": [25, 27, 30, 44, 48, 55, 55, 65, 68, 71, 78, 82, 86, 88, 92, 96, 101, 112, 117, 153, 168], "ζ = 1": [26, 31, 34, 47, 50, 51, 54, 71, 71, 72, 76, 78, 82, 88, 91, 98, 99, 115, 119, 150, 170]}, "(0, ζ, 0)": {"ζ = 0": [0, 0, 0, 47, 51, 51, 52, 55, 57, 60, 84, 85, 92, 94, 97, 98, 110, 112, 127, 150, 168], "ζ = 1/4*": [12, 18, 19, 43, 45, 50, 53, 54, 60, 65, 80, 84, 91, 92, 95, 98, 107, 113, 127, 150, 169], "ζ = 1/2*": [21, 23, 32, 43, 47, 47, 52, 56, 66, 72, 75, 81, 89, 89, 91, 98, 102, 116, 124, 151, 170], "ζ = 3/4*": [25, 26, 36, 47, 48, 51, 51, 64, 69, 75, 77, 79, 85, 87, 89, 99, 99, 118, 119, 151, 170], "ζ = 1": [26, 31, 34, 47, 50, 51, 54, 71, 71, 72, 76, 78, 82, 88, 91, 98, 99, 115, 119, 150, 170]}, "(0, 0, ζ)": {"ζ = 0": [0, 0, 0, 47, 49, 51, 52, 56, 58, 60, 84, 87, 91, 97, 98, 98, 103, 110, 112, 150, 168], "ζ = 1/8*": [10, 13, 21, 43, 49, 49, 53, 53, 57, 61, 83, 88, 91, 93, 96, 101, 104, 107, 115, 153, 165], "ζ = 1/4*": [21, 24, 38, 39, 45, 47, 51, 55, 56, 60, 81, 85, 91, 92, 94, 103, 105, 105, 117, 159, 160], "ζ = 3/8*": [31, 31, 38, 39, 46, 48, 48, 53, 54, 64, 80, 82, 91, 94, 94, 102, 103, 106, 118, 151, 165], "ζ = 1/2": [34, 34, 37, 40, 47, 47, 48, 52, 52, 69, 80, 80, 91, 95, 95, 99, 103, 107, 118, 147, 167]}}, "density_of_states": {"bin_width_cm-1": 10, "percent_of_modes": [0, 1, 5, 8, 9, 13, 8, 8, 10, 13, 8, 6, 1, 0, 0, 4, 5, 0]}, "mean_frequency_cm-1": 79, "mean_frequency_by_element_cm-1": {"Rb": 67, "Te": 84}, "debye_temperature_of_the_mean_frequency_K": 151, "widest_gap_cm-1": 17, "branch_groups": [{"branches": 19, "range_cm-1": [0, 130], "kinetic_energy_percent": {"Te": 68, "Rb": 32}}, {"branches": 2, "range_cm-1": [147, 170], "kinetic_energy_percent": {"Te": 100}}], "zero_point_energy_meV_per_atom": 14.7, "vibrational_free_energy_meV_per_atom": {"50 K": 12, "100 K": 2, "200 K": -35, "298 K": -83, "600 K": -277, "1000 K": -594}, "vibrational_entropy_J_per_K_mol_atoms": {"50 K": 12.7, "100 K": 26.4, "200 K": 42.5, "298 K": 52.3, "600 K": 69.6, "1000 K": 82.3}, "isochoric_heat_capacity_J_per_K_mol_atoms": {"50 K": 16.5, "100 K": 22.1, "200 K": 24.2, "298 K": 24.6, "600 K": 24.9, "1000 K": 24.9}, "isochoric_specific_heat_at_298_K_J_per_g_K": 0.213, "mean_on_site_force_constant_N_per_m": {"Rb": 24, "Te": 65}, "rms_displacement_along_one_axis_at_298_K_Å": null, "rms_displacement_along_one_axis_at_0_K_Å": null, "rms_displacement_by_axis_at_298_K_Å": null}, "structure": {"cell": {"a": 11.613, "b": 9.101, "c": 5.776, "beta": 116.96}, "sites": [["Rb", "4i", 0.3169, 0, 0.6438], ["Te", "2a", 0, 0, 0], ["Te", "8j", 0.093, 0.2415, 0.7596]], "relaxed_in": "r²SCAN+rVV10", "starting_structure": "a calculated one from the Materials Project"}, "ground_state": {"method": "r²SCAN+rVV10", "program": "dft", "energy_above_hull_meV_per_atom": 0, "magnetic_order": "none"}, "notes_on_the_results": {"notes": ["No mode is imaginary at the wavevectors that were calculated. Between them the interpolation dips to 7i cm⁻¹ in a few modes, which is probably its own error. Calculated directly at q = (1/3, 0, 0), where it gave 7i, the lowest mode is 14 cm⁻¹.", "The optical frequencies at Γ are without the shift of the longitudinal modes, which takes none above the highest.", "The zone's boundary is listed only where a wave doubles the cell. The softest mode there has 87% of its kinetic energy on Te and 13% on Rb. Te moves furthest.", "The displacements are unsettled and may be far off, and the sums at 50 to 200 K are less sure than the rest, since they rest on the longest waves, which the interpolation makes too soft.", "The dispersion's lines are in the reciprocal axes of the conventional cell, and run from Γ up to the wave that doubles the primitive cell. A point with * is interpolated, which is least sure for the lowest branches, and can make a real mode imaginary. At ζ = 0 the longitudinal modes have their shift for that direction. Here the interpolation may well make the lowest modes too soft.", "The remaining notes are on the crystal's structure and ground state.", "In r²SCAN+rVV10, a gap as narrow as this crystal's is often half the real one, or less."]}, "run_times": {"this_property": ["r²SCAN+rVV10 single point, 67 runs: from 12 s (7 atoms, 240 k-points) to 1.8 min (42 atoms, 36 k-points) on 16 vCPUs (AMD EPYC), summing to 39 min.", "r²SCAN DFPT permittivity and Born charges with their ground state (7 atoms, 147 k-points, further k-points of its own for the field's response): 82 s on 16 vCPUs (AMD EPYC).", "phonopy, phonon spectrum and thermal properties from given force constants (7 atoms): 3 s on 4 vCPUs (AMD EPYC).", "phonopy, phonon density of states from given force constants (7 atoms): 2 s on 4 vCPUs (AMD EPYC).", "phonopy, phonon dispersion from given force constants (7 atoms): 2 s on 4 vCPUs (AMD EPYC).", "Together these used 11 vCPU-hours."]}}